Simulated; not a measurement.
{"guest": "Si", "face": "RhAl(110)", "about": "Si in place of Rh, from the face inwards. That bears on whether it gathers at the face of a growing film of RhAl, or is buried in it. The face was cut from the crystal with a = 2.99 Å, with Al and Rh outermost.", "method": "Plane-wave PAW DFT in VASP 6.6.1, with its usual datasets at 450 eV. rev-vdW-DF2 made the structures, from the proposals of the learned potential PET-MAD. RPBE, BEEF-vdW and r²SCAN+rVV10 are single points on those, with all lengths scaled to each one's own lattice. The face is an ideal one, in a small cell with no other defect, and energies are electronic unless they say otherwise. The slab is Al36Rh36, 10.7 Å thick with its lowest 24 atoms held, in a cell of 0.76 nm² by 24.1 Å. Its k-mesh is 3×3 for structures and 4×4 shifted for energies, which are extrapolated from a Gaussian smearing of 0.2 eV, and have a dipole correction. The slab's runs have no spin, and each state was tested for a magnet from one start in rev-vdW-DF2. Against rev-vdW-DF2's, lengths are +1.1% in RPBE, +0.7% in BEEF-vdW, -0.5% in r²SCAN+rVV10. The guest is counted from solid Si, and the atom that it replaces from solid Rh, which needn't be in equilibrium with this compound.", "search": "One Rh atom was replaced in each of 3 of its planes. At each site, PET-MAD relaxed 32 starts up to 1.5 Å off the site, and DFT the lowest one or two that stayed within 2.4 Å of it and left the other atoms on theirs. Any structure in which whole planes of the film had slid was set aside, even if lower, since these values are for the unfaulted film. The guest may be lower between the atoms, on top of the face, or where a neighbour has filled the site, none of which is sought here, and nor is any barrier.", "known_errors": ["Our check against measurements, mostly quoted ones, had only lone atoms in pure metals, with no halogen and only two on a lattice site. It added the interstitials' zero-point energies. For the deepest H's energy against the enthalpy of solution in the bulk, in 14 cases (H), rev-vdW-DF2 was off by a mean 0.11 eV (24% of their mean size), and by 21% in the changes between them, which met our mark. The first figure is 42% in RPBE, 52% in BEEF-vdW and 23% in r²SCAN+rVV10. For the face's state against the deepest, beside the enthalpy of segregation, in 15 cases (C, S, Si and H), rev-vdW-DF2 was off by a mean 0.29 eV (23% of their mean size), and by 56% in the changes between them, which missed our mark. The first figure is 25% in RPBE, 25% in BEEF-vdW and 30% in r²SCAN+rVV10. Those on a lattice site were off by 0.70 eV (50%) and 0.75 eV (79%), against measurements that we had marked beforehand as weak.", "In random samples, the differences between a case's states and tops moved by a mean 0.01 eV (1% of their mean size) and at most 0.10 eV, in 174 cases, with two more k-points each way in rev-vdW-DF2. Lone atoms' formation energies then moved by a mean 0.01 eV (1% of their mean size) and at most 0.14 eV, in 171 cases. The Bader charges' grid wasn't tested.", "Our DFT code, a second code with its own datasets, differed on the energies between states and tops by a mean 0.02 eV (1% of their mean size) and at most 0.14 eV, in 122 cases, and in r²SCAN+rVV10 by a mean 0.02 eV (1% of their mean size) and at most 0.15 eV, in 122 cases. It didn't repeat the formation energies.", "On lattice sites, a larger slab moved those differences in rev-vdW-DF2 by a mean 0.11 eV (13% of their mean size) and at most 0.53 eV, in 18 cases, and the formation energies by a mean 0.09 eV (5% of their mean size) and at most 0.59 eV, in 20 cases.", "Between the atoms, a larger slab moved those differences in rev-vdW-DF2 by a mean 0.08 eV (4% of their mean size) and at most 0.37 eV, in 9 cases, and the formation energies by a mean 0.05 eV (4% of their mean size) and at most 0.20 eV, in 9 cases.", "With three times the starts, on the same potential, 1 of 119 states and 1 of 15 tops were new or over 0.05 eV lower."], "sites": [{"site_under_the_outermost_atoms_Å": 0.2, "the_guest_lies": "in the site", "formation_energy_eV": {"rev-vdW-DF2": 1.56, "RPBE": 1.65, "BEEF-vdW": 1.75, "r²SCAN+rVV10": 1.66, "range": "0.19 eV, 11% of their mean size", "signs": "agree"}, "energy_over_that_at_4.3_Å_eV": {"rev-vdW-DF2": -1.89, "RPBE": -1.72, "BEEF-vdW": -1.73, "r²SCAN+rVV10": -2.09, "range": "0.37 eV, 20% of their mean size", "signs": "agree"}, "in_rev-vdW-DF2": {"move_off_the_site_Å": 0.12, "height_over_the_clean_face's_outermost_atoms_Å": -0.07, "nearest_neighbours_Å": {"Rh": [2.65, 2.65, 2.94, 2.94], "Al": [2.71, 2.71, 2.72, 2.72, 2.74, 2.74]}, "bader_charge_e": -0.58, "largest_move_of_a_film_atom_Å": 0.34, "it_and_its_neighbours_Å": "Si 0.00 0.00 -0.07; Rh -0.89 2.49 -0.17; Rh 0.89 -2.49 -0.17; Al -0.51 1.44 -2.31; Al 0.51 -1.44 -2.31; Al 1.60 2.19 0.07; Al -1.60 -2.20 0.07; Al -2.65 0.68 0.05; Al 2.65 -0.68 0.05; Rh 1.92 0.68 -2.19; Rh -1.92 -0.68 -2.19"}}, {"site_under_the_outermost_atoms_Å": 2.3, "the_guest_lies": "in the site", "formation_energy_eV": {"rev-vdW-DF2": 2.53, "RPBE": 2.57, "BEEF-vdW": 2.7, "r²SCAN+rVV10": 2.83, "range": "0.30 eV, 11% of their mean size", "signs": "agree"}, "energy_over_that_at_4.3_Å_eV": {"rev-vdW-DF2": -0.93, "RPBE": -0.81, "BEEF-vdW": -0.78, "r²SCAN+rVV10": -0.92, "range": "0.15 eV, 17% of their mean size", "signs": "agree"}, "in_rev-vdW-DF2": {"move_off_the_site_Å": 0.62, "height_over_the_clean_face's_outermost_atoms_Å": -1.68, "nearest_neighbours_Å": {"Rh": [2.45, 2.45, 2.68], "Al": [2.61, 2.61, 2.65, 2.72, 2.75, 2.77, 2.88]}, "bader_charge_e": -0.22, "largest_move_of_a_film_atom_Å": 0.56, "it_and_its_neighbours_Å": "Si 0.00 0.00 -1.68; Rh -1.90 -0.47 -0.21; Rh 1.78 0.83 -0.21; Al -1.63 -1.97 -2.21; Al 2.51 -0.49 -2.21; Al 0.49 -1.39 0.52; Rh 0.88 -2.48 -2.22; Al -0.63 1.75 0.31; Al 1.40 2.32 -2.20; Al -2.56 0.93 -2.19; Al 0.40 -1.14 -4.29"}}, {"site_under_the_outermost_atoms_Å": 4.3, "the_guest_lies": "in the site", "formation_energy_eV": {"rev-vdW-DF2": 3.45, "RPBE": 3.37, "BEEF-vdW": 3.47, "r²SCAN+rVV10": 3.75, "range": "0.38 eV, 11% of their mean size", "signs": "agree"}, "in_rev-vdW-DF2": {"move_off_the_site_Å": 0.22, "height_over_the_clean_face's_outermost_atoms_Å": -4.11, "nearest_neighbours_Å": {"Al": [2.61, 2.61, 2.65, 2.65, 2.66, 2.66, 2.76, 2.76], "Rh": [2.72, 2.72, 2.93, 2.94, 3.15, 3.15]}, "bader_charge_e": -0.81, "largest_move_of_a_film_atom_Å": 0.18, "it_and_its_neighbours_Å": "Si 0.00 0.00 -4.11; Al 0.52 -1.48 -2.03; Al -0.52 1.49 -2.03; Al -1.52 -2.15 -4.32; Al 1.52 2.16 -4.32; Al 2.55 -0.71 -4.32; Al -2.55 0.72 -4.32; Rh -1.92 -0.67 -2.31; Rh 1.92 0.68 -2.31; Al 0.49 -1.39 -6.44; Al -0.49 1.40 -6.44; Rh 0.98 -2.76 -4.31; Rh -0.98 2.77 -4.31; Rh -2.00 -0.71 -6.44; Rh 2.00 0.71 -6.44"}}], "doubts": ["Some of these results are doubtful; see the notes after them."], "notes_on_the_results": {"doubts": ["The state at 2.3 Å isn't the lowest that was found. A structure with one of the film's atoms moved by over 1.5 Å lies 0.20 eV lower, in rev-vdW-DF2 on the structures' mesh, and such structures weren't sought for themselves."]}, "run_times": ["rev-vdW-DF2 single points on a crystal at several volumes in VASP, 3 runs (1 to 2 atoms): 361 to 419 s each on 16 vCPUs (AMD EPYC).", "RPBE single points on a crystal at several volumes in VASP, 3 runs (1 to 2 atoms): 23 to 28 s each on 16 vCPUs (AMD EPYC, Intel Xeon).", "BEEF-vdW single points on a crystal at several volumes in VASP, 3 runs (1 to 2 atoms): 242 to 402 s each on 16 vCPUs (AMD EPYC, Intel Xeon).", "r²SCAN+rVV10 single points on a crystal at several volumes in VASP, 3 runs (1 to 2 atoms): 82 to 367 s each on 16 vCPUs (AMD EPYC).", "a search with the learned potential PET-MAD, 4 runs (72 atoms): 45 to 47 s each on 16 vCPUs (AMD EPYC, Intel Xeon).", "rev-vdW-DF2 relaxation of a slab in VASP, with the learned potential PET-MAD choosing the steps, 6 runs (72 atoms): 615 to 1,335 s each on 16 vCPUs (AMD EPYC, Intel Xeon).", "rev-vdW-DF2 single point on a slab in VASP, with Bader's charges by critic2, 4 runs (72 atoms): 408 to 682 s each on 16 vCPUs (AMD EPYC, Intel Xeon).", "RPBE, BEEF-vdW and r²SCAN+rVV10 single points on a slab in VASP, 4 runs (72 atoms): 3,312 to 4,569 s each on 16 vCPUs (AMD EPYC).", "rev-vdW-DF2 test for spin in VASP, 4 runs (72 atoms): 2,586 to 9,857 s each on 16 vCPUs (AMD EPYC, Intel Xeon)."]}